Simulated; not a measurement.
{"formula": "FePdPtAg", "space_group": "P4mm", "property": "magnetic ground state among collinear orders", "method": {"name": "r²SCAN", "program": "dft", "known_error": "On metals of V to Ni other than oxides and halides in our tests, it told rightly whether a magnet has a net moment or is an antiferromagnet in 82 of 96, made strong magnets' net moments 14% too large on average, and gave moments to 13 of 22 that have no magnetic order. Its competing phases and elements may have used any of our builds. Put on one zero, their energies agreed within 0.13 meV per atom in nine of ten, but about one magnetic run in fifty ended in another state."}, "notes": ["The moments are spins alone, and a site's is that within a sphere whose radius is about 0.4 of its atom's shortest bond.", "The values with spin–orbit coupling rest on a further run, with no atom moved and the spins started along c. All the others leave it out.", "Moments that are too large can reverse the polarisation's sign, as they do in iron.", "r²SCAN puts the magnetic metals Cr, Fe and Co too low in energy beside many of their compounds, so one that has been made can seem unstable, most of all where that element is among its competing phases.", "In our tests r²SCAN made most magnetic metals' net moments too large, a few by over half. A weak moment can be several times too large, and even a large one may not be real."], "caution": "Some of these results are doubtful; see the notes after them.", "structure": {"cell": {"a": 2.878, "c": 7.298}, "sites": [["Fe", "1a", 0, 0, 0], ["Pd", "1b", 0.5, 0.5, 0.2241], ["Pt", "1b", 0.5, 0.5, 0.7802], ["Ag", "1a", 0, 0, 0.4987]], "relaxed_in": "r²SCAN", "starting_structure": "a calculated one from the Alexandria database"}, "values": {"magnetic_order": "ferromagnetic", "kind_of_order_is_decided_in_this_method": true, "net_moment_μB_per_formula_unit": 3.97, "magnetisation_T": 0.77, "site_moments_μB": {"Fe": 3.43, "Pd": 0.29, "Pt": 0.36}, "spin_polarisation_at_fermi_level_percent": -50, "with_spin_orbit": {"sizes_of_spin_moments_μB": {"Fe": 3.42, "Pd": 0.29, "Pt": 0.35}, "net_spin_moment_μB_per_formula_unit": 3.95}, "without_it_on_the_same_k_points": {"sizes_of_spin_moments_μB": {"Fe": 3.43, "Pd": 0.29, "Pt": 0.36}, "net_spin_moment_μB_per_formula_unit": 3.96}, "list_of_orders": [{"order": "parallel spins", "energy_meV_per_magnetic_atom": 0}, {"order": "spins opposed in none of the Fe–Fe pairs at 2.88 Å and half at 7.30 Å", "energy_meV_per_magnetic_atom": 10.1}, {"order": "spins opposed in all of the Fe–Fe pairs at 2.88 Å and none at 7.30 Å", "energy_meV_per_magnetic_atom": 21}, {"order": "spins opposed in none of the Fe–Fe pairs at 2.88 Å and all at 7.30 Å", "energy_meV_per_magnetic_atom": 25}]}, "ground_state": {"method": "r²SCAN", "program": "dft", "energy_above_hull_meV_per_atom": 33}, "notes_on_the_results": {"notes": ["By their coarse meshes of k-points, the list's energies can be several meV off.", "The polarisation is averaged over about 0.1 eV, and is negative since it favours the minority spin.", "This is the lowest state found from 11 collinear starts. The list's distances and energies, per Fe, are from rougher runs with fewer k-points, on the structure relaxed from parallel spins. With the two compared states relaxed and with the full k-points, the best other state (spins opposed in all of the pairs at 2.88 Å and none at 7.30 Å) lies 9.6 meV per Fe higher. The list leaves out further states, from +71 up."]}}